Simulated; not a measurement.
{"formula": "La2Au3Al6", "space_group": "P-62m", "property": "relaxed structure and formation energy", "method": {"name": "r²SCAN", "program": "our DFT code", "known_error": "On alloys and other crystals with few anions or none in our tests, it missed measured formation enthalpies by 0.05 eV per atom and volumes by 1.5% on average. Its competing phases and elements may have used any of our builds. Put on one zero, their energies agreed within 0.13 meV per atom in nine of ten, but about one magnetic run in fifty ended in another state."}, "notes": ["A learned potential took the relaxation's first steps, and DFT finished it. No distortion of lower symmetry was looked for, except any that an order of spins or orbitals brings, so the crystal may be unstable against one.", "The values with spin–orbit coupling rest on a further run, with no atom moved. All the others leave it out. In our tests on six compounds, our DFT code and VASP differed by 0.01 eV per atom on average in the coupling's effect on the formation energy.", "The hull is built from a list of measured and predicted phases of these elements, in the same method. Most of those were relaxed by a learned potential and then loosely by DFT, which in a few left the potential's cell as it was.", "In our tests the cohesive energies of 22 transition metals missed by 0.4 eV per atom on average, and a compound carries its elements' errors in proportion.", "The states at the Fermi level are averaged over about 0.1 eV.", "A label such as Al1 counts that element's sites, in the structure's order.", "The formation energy is relative to double hcp La, fcc Au and fcc Al.", "Our list of phases has no other structure of this formula, so none was compared."], "structure": {"cell": {"a": 7.916, "c": 4.273}, "sites": [["La", "2c", "1/3", "2/3", 0], ["Au", "3g", 0.3664, 0, 0.5], ["Al", "3f", 0.191, 0, 0], ["Al", "3g", 0.6976, 0, 0.5]], "relaxed_in": "r²SCAN", "before_relaxation": {"source": "a calculated one from the Alexandria database", "space_group": "P-62m", "cell": {"a": 7.995, "c": 4.235}, "sites": [["La", "2c", "1/3", "2/3", 0], ["Au", "3g", 0.3683, 0, 0.5], ["Al", "3f", 0.1891, 0, 0], ["Al", "3g", 0.6971, 0, 0.5]]}}, "values": {"formation_energy_eV_per_atom": -0.675, "energy_above_hull_meV_per_atom": 66, "cohesive_energy_eV_per_atom": 4.28, "band_gap_eV": 0.0, "states_at_fermi_level_per_eV_per_atom": 0.57, "unenhanced_sommerfeld_coefficient_mJ_per_K2_per_mol_of_atoms": 1.35, "density_g_per_cm3": 7.38, "volume_Å3_per_atom": 21.08, "magnetic_order": "none", "formation_energy_with_spin_orbit_eV_per_atom": -0.705, "band_gap_with_spin_orbit_eV": 0.0, "states_at_fermi_level_with_spin_orbit_per_eV_per_atom": 0.53, "dimensions_of_bonding": 3, "is_polar": false, "nearest_neighbours_Å": {"Au–Al": 2.55, "La–Au": 3.3}, "neighbours": {"La": "6 Au at 3.30 Å and 9 Al (3 at 3.35 and 6 at 3.50 Å)", "Au": "5 Al (2 at 2.55, 1 at 2.62 and 2 at 2.68 Å) and 4 La at 3.30 Å", "Al1": "2 Au at 2.55 Å, 6 Al (2 at 2.62 and 4 at 2.99 Å) and 2 La at 3.35 Å", "Al2": "3 Au (1 at 2.62 and 2 at 2.68 Å), 4 Al at 2.99 Å and 4 La at 3.50 Å"}, "lowest_mixture_of_other_formulas": [{"formula": "LaAuAl3", "space_group": "I4mm", "share_of_atoms": 0.455, "formation_energy_eV_per_atom": -0.721, "structure_is_from": "the Materials Project"}, {"formula": "La4Au9Al13", "space_group": "P-6m2", "share_of_atoms": 0.394, "formation_energy_eV_per_atom": -0.749, "structure_is_by_analogy": true}, {"formula": "La2Au3Al5", "space_group": "Ibam", "share_of_atoms": 0.151, "formation_energy_eV_per_atom": -0.779, "structure_is_from": "OQMD"}], "energy_above_that_mixture_meV_per_atom": 66}, "notes_on_the_results": {"notes": ["No lower state came from starting with parallel or opposed spins."]}, "run_times": {"relaxation_and_ground_state": ["The learned potential PET-MAD, first guess at the structure, which DFT may not use (11 atoms): 16 s on 4 vCPUs (AMD EPYC).", "Our DFT code, r²SCAN single point, 8 runs (11 atoms): from 9 s (200 k-points, light settings) to 24 s (200 k-points, spin-polarised, light settings) on 4 vCPUs (AMD EPYC), summing to 2.4 min.", "Our DFT code, r²SCAN single point, 3 runs (22 atoms, spin-polarised, light settings): from 14 s (100 k-points) to 25 s (144 k-points) on 16 vCPUs (AMD EPYC), summing to 54 s.", "Our DFT code, r²SCAN relaxation, 2 runs (11 atoms, 6 steps): 7 s (225 k-points) and 16 s (588 k-points) on 16 vCPUs (AMD EPYC).", "Our DFT code, r²SCAN single point with band energies (11 atoms, 225 k-points, bands at 116 k-points): 12 s on 16 vCPUs (AMD EPYC).", "Our DFT code, r²SCAN single point with density of states (11 atoms, 112 k-points, 896-point k-mesh for the density of states): 20 s on 4 vCPUs (AMD EPYC).", "Our DFT code, r²SCAN+SOC single point with density of states (11 atoms, 112 k-points, 896-point k-mesh for the density of states): 25 s on 16 vCPUs (AMD EPYC).", "Together these used 42 vCPU-minutes."]}}